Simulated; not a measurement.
{"reaction": "TeHPh → TeH + Ph", "what": "Loss of Ph from hydrido(phenyl)tellurium as a radical, in the gas", "ligands": {"Ph": "phenyl"}, "about": "Each species is calculated as one uncharged molecule in vacuum, in its lowest form found, whatever its form in a real solid, liquid or vapour. Molecules are chosen to fill series, and some have never been made.", "series": ["Loss of Ph from MHPh as a radical, in the gas", "Loss of X from TeHX as a radical, in the gas", "Loss of Ph from TePhZ as a radical, in the gas"], "method": {"program": "The DFT code, in Gaussian basis sets, with all electrons and scalar relativity (X2C).", "structures": "Shapes, conformers and spins were searched with the learned potential OrbMol-v2. The lowest few of each spin were then relaxed in PBE0-D3(BJ), which also gave the harmonic vibrations. That used x2c-TZVPPall on C and H, and the energies' basis on other atoms.", "energies": "Single points on those structures, each with a search for lower electronic states, in x2c-TZVPPall (quadruple zeta from K on) with added diffuse functions, and with no counterpoise correction. Open shells are unrestricted, and so is a singlet where that lowers it. Each species has the spin that is lowest in ωB97M-V, which is the main method. ωB97M(2) is a double hybrid.", "CCSD(T)": "On restricted Hartree–Fock orbitals, in x2c-TZVPPall, plus MP2's change on going to x2c-QZVPPall with added diffuse functions. Hf to Hg instead have cc-pwCVTZ-PP and cc-pwCVQZ-PP, with core potentials. The valence is correlated, with any shells just under it, and the rest is frozen. It isn't extrapolated to a complete basis.", "thermal_terms": "An ideal gas at 1 bar, of rigid rotors with PBE0-D3(BJ)'s unscaled harmonic vibrations. The entropy of modes under about 100 cm⁻¹ is damped by Grimme's formula. Only one conformer counts, so entropies and free energies of floppy molecules are rough. All the methods share these terms, and the spin–orbit shift.", "charges_and_bond_orders": "Intrinsic charges and spin populations come from the DFT code's own form of intrinsic atomic orbitals, and bond orders are Wiberg–Mayer indices in similar orbitals.", "spin_orbit_coupling": "Its shift is that of self-consistent two-component PBE0, in a triple-zeta basis with spin–orbit core potentials on heavy atoms. A light degenerate radical has its first-order lowering instead, and a free F, Cl or Br atom has its hydride's shift plus that lowering (an atom's from the DFT code's built-in PBE atom)."}, "check_against_measurements": "This reaction counts as unchecked, as the check had too few cases like it. On 36 measured main-group bond enthalpies (nearly all to H, halogens or alkyls, and none of them to Ga or In), ωB97M-V is off by a mean of 10 kJ/mol (3.1%), and passes the marks that were set beforehand.", "check_of_the_search": "Of 139 random reactions that were searched again, with 2.5 times the effort and other random starts, 0 of 263 species and 2 of 32 saddles came out over 4 kJ/mol lower. The largest fall in a barrier was 41 kJ/mol (13%). The reaction enthalpies moved by a mean of 0.1 kJ/mol (0.04%). That leaves out 1 whose repeat hadn't ended.", "doubts": ["TeH has a degenerate ground state, whose spin–orbit lowering (about 22 kJ/mol to first order) is treated only roughly, and may be missed in part or wholly. Every method shares that error."], "products_less_reactants": {"enthalpy_at_298_K_kJ_per_mol": {"ωB97M-V": 259.8, "PBE0-D3(BJ)": 258.7, "r²SCAN-D4": 240.3, "ωB97M(2)": 271.5, "CCSD(T)": 265.4}, "agreement": "The 5 values agree on its sign. They span 31 kJ/mol, or 12% of ωB97M-V's.", "its_parts_kJ_per_mol": {"ωB97M-V electronic energy": 293.6, "spin–orbit shift": -24.7, "PBE0-D3(BJ) zero-point energy": -11.2, "heating to 298 K": 2.1}, "PBE0-D3(BJ)_entropy_at_298_K_J_per_mol_K": 143, "ωB97M-V_Gibbs_energy_at_1_bar_kJ_per_mol": {"298 K": 217, "500 K": 187, "700 K": 158}, "D3(BJ)_dispersion's_part_of_PBE0's_value_kJ_per_mol": 11.2}, "the_broken_bond_in_PBE0-D3(BJ)": {"ligand": "Ph", "distances_Å": {"Te–C": 2.116}, "bond_order": 0.97, "relaxed_force_constant_N_per_m": 242, "ligand's_intrinsic_charge_e": -0.14, "ligand's_Bader_charge_e": -0.24, "electronic_energy_to_part_the_unrelaxed_fragments_kJ_per_mol": 299, "their_relaxation_afterwards_kJ_per_mol": {"the rest": 0, "the ligand": -8}}, "ceilings_on_the_rate": {"method": "A rough ceiling, as no path was searched: the equilibrium constant, times the rate at which the two products would rejoin if every collision of hard spheres 5 Å across did so, and at most kT/h. A barrier to rejoining, a change of spin or the need to line up makes the real rate lower, perhaps by powers of ten. It's the forward rate alone, in the high-pressure limit, so a small molecule at a reactor's pressure can be far slower, and a surface far faster. The rates aren't checked against measurements, and an error of 10 kJ/mol changes one 8-fold at 300 °C. The methods share their entropies, whose error can be tenfold too, and isn't in the spread.", "200 °C": {"log10_of_the_rate_per_s": {"ωB97M-V": -11.4, "PBE0-D3(BJ)": -11.3, "r²SCAN-D4": -9.2, "ωB97M(2)": -12.7, "CCSD(T)": -12.0}, "spread_across_methods_in_powers_of_ten": 3.5, "in_ωB97M-V": {"set_by": "the products' parting", "ΔH_kJ_per_mol": 259, "log10_of_the_prefactor_of_exp(−ΔH/RT)_per_s": 17.2}}, "300 °C": {"log10_of_the_rate_per_s": {"ωB97M-V": -6.4, "PBE0-D3(BJ)": -6.3, "r²SCAN-D4": -4.6, "ωB97M(2)": -7.5, "CCSD(T)": -6.9}, "spread_across_methods_in_powers_of_ten": 2.8, "in_ωB97M-V": {"set_by": "the products' parting", "ΔH_kJ_per_mol": 258, "log10_of_the_prefactor_of_exp(−ΔH/RT)_per_s": 17.1}}, "400 °C": {"log10_of_the_rate_per_s": {"ωB97M-V": -2.9, "PBE0-D3(BJ)": -2.8, "r²SCAN-D4": -1.4, "ωB97M(2)": -3.8, "CCSD(T)": -3.3}, "spread_across_methods_in_powers_of_ten": 2.4, "in_ωB97M-V": {"set_by": "the products' parting", "ΔH_kJ_per_mol": 257, "log10_of_the_prefactor_of_exp(−ΔH/RT)_per_s": 17.1}}}, "species": [{"species": "TeHPh", "name": "hydrido(phenyl)tellurium", "formula": "C6H6Te", "spin": "singlet", "starts_relaxed": {"by the learned potential": 24, "by DFT, until clearly higher": 1}, "in_PBE0-D3(BJ)": {"bonds_to_the_centre": [{"ligand": "H", "count": 1, "distances_Å": {"Te–H": 1.66}, "bond_order": 0.98, "relaxed_force_constant_N_per_m": 268, "ligand's_intrinsic_charge_e": -0.02}, {"ligand": "Ph", "count": 1, "distances_Å": {"Te–C": 2.116}, "bond_order": 0.97, "relaxed_force_constant_N_per_m": 242, "ligand's_intrinsic_charge_e": -0.14}], "angles_degrees": {"C–Te–H": [94]}, "centre's_charge_e": {"intrinsic": 0.16, "Bader": 0.46}, "dipole_moment_D": 1.43, "highest_filled_level_eV": -6.26, "orbital_gap_eV": 5.29, "zero_point_energy_kJ_per_mol": 254.7, "entropy_at_298_K_J_per_mol_K": 358, "strongest_harmonic_infrared_bands_[cm⁻¹,km/mol]": [[661, 29], [718, 40], [768, 27], [2134, 47], [3209, 14]], "atoms_Å": "Te 0.000 0.000 0.000; H -0.992 -1.054 -0.814; C 1.468 0.926 -2.520; C 2.460 0.924 -3.490; C 3.480 -0.014 -3.441; C 3.510 -0.951 -2.420; C 2.521 -0.954 -1.447; C 1.493 -0.019 -1.500; H 0.672 1.659 -2.558; H 2.435 1.661 -4.284; H 4.254 -0.013 -4.199; H 4.307 -1.683 -2.375; H 2.546 -1.683 -0.648"}}, {"species": "TeH", "name": "tellurium monohydride", "formula": "HTe", "spin": "doublet", "⟨S²⟩_in_ωB97M-V": 0.753, "starts_relaxed": {"by the learned potential": 8, "by DFT, until clearly higher": 1}, "in_PBE0-D3(BJ)": {"bonds_to_the_centre": [{"ligand": "H", "count": 1, "distances_Å": {"Te–H": 1.659}, "bond_order": 1.0, "relaxed_force_constant_N_per_m": 273, "ligand's_intrinsic_charge_e": 0.0}], "centre's_charge_e": {"intrinsic": 0.0, "Bader": 0.21}, "centre's_intrinsic_spin_population": 1.03, "dipole_moment_D": 0.15, "highest_filled_level_eV": -6.45, "orbital_gap_eV": 2.22, "zero_point_energy_kJ_per_mol": 12.9, "entropy_at_298_K_J_per_mol_K": 213, "strongest_harmonic_infrared_bands_[cm⁻¹,km/mol]": [[2153, 36]], "atoms_Å": "Te 0.000 0.000 0.000; H -0.089 0.366 1.616"}}, {"species": "Ph", "name": "phenyl radical", "formula": "C6H5", "smiles": "[c]1ccccc1", "spin": "doublet", "⟨S²⟩_in_ωB97M-V": 0.759}], "run_times": ["search over shapes, conformers and spins, with the learned potential OrbMol-v2, 3 runs (2 to 13 atoms): 10 to 47 s each on 4 vCPUs (AMD EPYC).", "PBE0-D3(BJ) relaxations and vibrations, in the DFT code (13 atoms): 137 s on 8 vCPUs (AMD EPYC).", "single points in four functionals, with PBE0's charges and bond orders, in the DFT code (13 atoms): 108 s on 8 vCPUs (AMD EPYC).", "PBE0-D3(BJ) relaxations and vibrations, in the DFT code, 2 runs (2 to 11 atoms): 12 to 28 s each on 4 vCPUs (AMD EPYC).", "single points in four functionals, with PBE0's charges and bond orders, in the DFT code, 2 runs (2 to 11 atoms): 10 to 41 s each on 4 vCPUs (AMD EPYC).", "PBE0 single points without and with spin–orbit coupling, in the DFT code, 3 runs (2 to 13 atoms): 4 to 17 s each on 4 vCPUs (AMD EPYC).", "CCSD(T) in a triple-zeta basis, and MP2 in a quadruple-zeta one, in the DFT code, 2 runs (11 to 13 atoms): 76 to 127 s each on 16 vCPUs (AMD EPYC).", "CCSD(T) in a triple-zeta basis, and MP2 in a quadruple-zeta one, in the DFT code (2 atoms): 5 s on 4 vCPUs (AMD EPYC).", "PBE0-D3(BJ) single points of the two unrelaxed fragments, in the DFT code (2 atoms): 7 s on 4 vCPUs (AMD EPYC)."]}